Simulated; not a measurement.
{"formula": "SrAu12Al6", "space_group": "R-3m", "property": "plasma frequency and Fermi velocity", "method": {"name": "r²SCAN", "program": "The DFT code and BoltzTraP2 26.3.1", "known_error": "In our tests on 28 metals, its plasma frequencies missed the measured ones by 13% in the median and were mostly too high, most of all in the magnets Fe and FeSn, at 1.7 and 2.6 times the measured."}, "notes": ["BoltzTraP2 interpolated the bands from 1335 irreducible k-points. The sums over the Fermi surface are at 300 K, without spin–orbit coupling. The plasma frequency is Drude's, unscreened. All electrons are taken to have one mean free path λ, which isn't calculated. Correlations that make electrons heavier are left out."], "structure": {"cell": {"a": 11.803, "c": 8.855}, "sites": [["Sr", "3a", 0, 0, 0], ["Au", "18g", 0.3811, 0, 0.5], ["Au", "18h", 0.0844, 0.9156, 0.3038], ["Al", "18h", 0.1375, 0.8625, 0.5841]], "relaxed_in": "r²SCAN", "starting_structure": "a calculated one from the Alexandria database"}, "values": {"plasma_frequency_eV": 5.11, "rms_fermi_velocity_1e5_m_per_s": 8.41, "resistivity_times_mean_free_path_1e-16_ohm_m2": 16.7, "lowest_plasma_frequency_eV": 4.81, "highest_plasma_frequency_eV": 5.65, "resistivity_times_mean_free_path_along_best_axis_1e-16_ohm_m2": 14.0, "resistivity_times_mean_free_path_along_worst_axis_1e-16_ohm_m2": 18.4}, "ground_state": {"method": "r²SCAN", "program": "dft", "energy_above_hull_meV_per_atom": 63, "magnetic_order": "none"}, "notes_on_the_results": {"notes": ["The plasma frequency is 4.81 eV in the ab plane and 5.65 along c, with a root mean square of 5.11. On their own k-mesh, these sums have 0.26 states per eV and atom at the Fermi level.", "The resistivity times λ is 18.4 × 10⁻¹⁶ Ω m² in the ab plane and 14.0 along c, with a harmonic mean of 16.7."]}, "run_times": {"this_property": ["r²SCAN single point with band energies, 10 runs (19 atoms, 175 k-points): from 26 s (bands at 34 k-points) to 3.5 min (bands at 668 k-points) on 16 vCPUs (Intel Xeon), summing to 15 min.", "BoltzTraP2, band interpolation and Boltzmann transport, 5 runs (19 atoms, 7 bands): from 6 s (34 irreducible k-points) to 16 s (1,335 irreducible k-points) on 4 vCPUs (Intel Xeon), summing to 46 s.", "Together these used 4.0 vCPU-hours."]}}